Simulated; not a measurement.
{"material": "amorphous SiO₂/largely crystalline HfO₂ with an oxide layer of 75% Sr and 25% Mg", "family": "dipole layers between amorphous silica and largely crystalline hafnia", "design": {"dopant": "Mg", "codopant": "Sr", "share": 75}, "added_cations_1e14_per_cm2": {"Mg": 1.81, "Sr": 5.44}, "method": "Learned potentials made this structure. NEP89 quenched the two films, and PET-MAD relaxed them, and then, with every mass set to 25 u, melted the middle of the stack at 5000 K, held it at 3200 K for 4.5 ps, cooled it to 1400 K in 9 ps and then to 100 K, and relaxed it. r²SCAN at 500 eV (PAW, Γ point, dipole correction) then relaxed it for up to 12 steps, towards 0.12 eV/Å. Atoms tagged 0 stayed where the potentials put them, and those tagged 2 moved as one body. The undoped stacks' and crystalline oxides' values were calculated beforehand in the DFT code, with the same PAW files. A threshold shift is the vacuum step of a blank, which is the same stack with a layer of HfO₂, less this stack's.", "check_against_measurements": "This method missed its check: for six elements, differences between mean shifts were 0.32 V off, where 0.25 was allowed and predicting no change gives 0.44. That supports a large change's direction, and not its size. The other quantities are unchecked. Measured with Sr alone, in other stacks: the most negative of five caps of unknown dose (Kirsch et al., Applied Physics Letters, 2008), whose shifts were 0.25 to 0.6 V in size (Sivasubramani et al., VLSI Symposium 2007).", "limits": "There is no silicon channel, gate metal or fixed charge, and the layer was put at the interface by hand. The potentials have no explicit long-range electrostatics. PET-MAD's energies favour large dipoles more than r²SCAN's do, so it probably exaggerates differences between layers. The slab's free faces can set its gap. The melt's height is fixed by an assumed volume for each oxide, which the added thickness mostly repeats.", "note": "This is one small glass. Its step scatters from glass to glass by 0.6 to 1.2 V, depending on the layer, so only the mean of many is a prediction. A state's shares are as the DFT code divides it among the atoms, and another division would give other shares.", "zero_of_the_shifts": "The blank only adds HfO₂ to HfO₂, which should shift nothing, yet its vacuum step lies 0.26 ± 0.05 V from that of the stack with no layer, for an unknown cause. So the zero of these shifts is unsure by about that much, and those from the blank were mostly more negative than the measured ones.", "threshold_shift_of_all_cells_V": {"mean": -1.016, "standard_error": 0.078, "cells": 127, "mean_from_the_stack_with_no_layer": -0.744}, "r2SCAN": {"vacuum_step_hafnia_less_silica_eV": -2.64, "slab_gap_eV": 2.646, "highest_filled_state_shares": {"O": 0.94, "Si": 0.04, "Hf": 0.0, "Mg": 0.0, "Sr": 0.02}, "lowest_empty_state_shares": {"O": 0.39, "Si": 0.0, "Hf": 0.61, "Mg": 0.0, "Sr": 0.0}, "threshold_shift_V": 1.345, "largest_force_left_eV_per_angstrom": 0.091, "dopants": {"Mg": {"effective_coordination_number": 3.81, "oxygen_bond_angstrom": 1.954, "share_of_its_oxygens_on_Si": 0.62, "share_of_its_oxygens_on_Hf": 0.62}, "Sr": {"effective_coordination_number": 5.3, "oxygen_bond_angstrom": 2.525, "share_of_its_oxygens_on_Si": 0.64, "share_of_its_oxygens_on_Hf": 0.39}}, "Si_O_Si_bridges": 41, "oxygens_on_one_Si": 15, "O_O_bonds": 0}, "structure_from_the_learned_potentials": {"cell_angstrom": [10.5, 10.5, 29.0], "elements": "O O Si O O O O Si O O O Si O O O Si O Si Si O O O O O O O Si O Si Si O O O Si O O Si O Si O Si O O O O Si O O Si O Si O O O O Si O O Si O O Si Si O O Si Si O Si Si O O O O Hf O O O O O O O O O Hf Hf O Hf Hf O O Hf O Hf O O O Hf O Hf Hf O O O O O O Hf Hf O O O Hf Hf O O Hf O Hf O O Hf O O O Hf O O O O Hf Hf O Hf O O O Hf O O O O Hf Hf O O Mg O Sr Sr O O Sr Mg O Sr O O Sr Sr", "tags": "1000100110000110010010110010011010101111100110011111001110000100111100112212111222122212111221121121212122212211121212112222122111122211211121211111111111111111", "positions_angstrom": [[6.42, 9.108, 10.02], [10.329, 9.98, 5.548], [3.38, 1.358, 6.251], [6.757, 5.049, 8.445], [0.668, 9.271, 10.047], [6.169, 8.656, 5.748], [4.841, 9.188, 7.93], [3.448, 9.333, 12.056], [2.577, 3.57, 15.75], [3.032, 5.545, 5.323], [8.821, 7.913, 5.624], [7.364, 7.682, 6.291], [7.902, 3.769, 6.476], [8.318, 7.255, 10.259], [5.405, 2.496, 12.049], [0.332, 0.782, 6.366], [10.494, 8.426, 7.656], [4.125, 2.077, 9.286], [10.331, 9.633, 8.745], [9.469, 2.91, 8.472], [8.004, 2.536, 13.674], [4.723, 3.605, 9.072], [4.872, 4.225, 14.419], [5.174, 0.817, 9.604], [10.488, 4.592, 6.768], [1.016, 7.548, 5.357], [8.789, 3.4, 9.861], [3.54, 8.05, 5.985], [9.413, 3.357, 6.911], [1.14, 6.118, 16.58], [9.243, 2.607, 11.244], [0.295, 0.471, 7.97], [3.181, 2.128, 10.636], [10.304, 8.426, 6.026], [0.124, 5.458, 15.491], [1.853, 0.997, 5.931], [0.583, 8.54, 11.486], [7.636, 7.184, 12.535], [8.465, 8.425, 13.29], [0.881, 6.986, 11.631], [3.946, 1.907, 12.135], [9.912, 2.078, 6.044], [6.963, 6.157, 5.988], [7.182, 2.977, 9.864], [1.01, 4.644, 9.236], [3.625, 4.202, 6.089], [1.872, 6.428, 7.488], [3.837, 9.157, 10.454], [7.754, 8.419, 9.351], [4.028, 0.301, 12.455], [6.142, 4.235, 9.687], [9.73, 8.913, 12.327], [3.558, 1.579, 7.858], [3.666, 2.724, 5.399], [0.021, 3.477, 13.301], [4.999, 9.684, 9.457], [7.624, 9.758, 13.601], [4.324, 0.111, 5.784], [2.386, 6.914, 6.005], [5.187, 4.408, 6.456], [7.48, 7.823, 7.891], [7.982, 5.94, 11.256], [4.714, 9.126, 6.329], [2.556, 3.998, 7.312], [6.35, 5.346, 10.92], [9.034, 3.387, 12.746], [3.338, 3.908, 14.268], [3.008, 2.604, 13.283], [6.7, 4.818, 6.834], [1.29, 4.928, 7.724], [8.896, 4.966, 10.174], [8.766, 9.705, 9.225], [6.434, 5.718, 23.613], [1.184, 8.472, 21.852], [2.946, 3.589, 17.846], [1.176, 5.744, 21.661], [0.84, 9.939, 17.925], [9.066, 7.8, 14.705], [6.47, 9.806, 20.034], [4.688, 8.474, 21.84], [4.686, 0.499, 21.656], [6.434, 0.468, 23.608], [6.553, 7.123, 19.836], [2.932, 5.72, 23.607], [9.937, 9.592, 22.15], [8.182, 1.755, 23.245], [2.868, 4.56, 19.887], [8.183, 7.004, 23.242], [1.064, 0.64, 19.517], [0.278, 7.353, 17.176], [4.261, 2.144, 18.33], [4.684, 1.757, 23.239], [4.683, 3.223, 21.85], [4.765, 0.546, 19.5], [6.559, 4.597, 19.798], [9.934, 8.157, 23.677], [10.102, 2.579, 16.385], [8.14, 0.838, 19.584], [6.432, 8.159, 23.664], [4.709, 6.054, 19.42], [4.684, 7.009, 23.234], [5.087, 9.975, 17.866], [6.432, 2.909, 23.674], [6.333, 1.817, 19.756], [1.18, 3.22, 21.849], [9.931, 5.715, 23.613], [8.19, 8.469, 21.852], [8.707, 6.276, 15.995], [9.929, 4.339, 22.142], [9.93, 2.907, 23.67], [2.913, 10.237, 19.898], [9.968, 7.169, 19.668], [8.234, 5.908, 19.494], [2.93, 4.34, 22.142], [9.872, 9.835, 20.042], [2.937, 8.159, 23.664], [9.791, 8.711, 18.328], [9.937, 0.467, 23.622], [9.928, 3.252, 18.212], [2.621, 5.142, 13.527], [2.931, 2.908, 23.67], [2.937, 9.592, 22.139], [8.189, 0.493, 21.664], [4.685, 5.744, 21.657], [1.234, 4.988, 17.81], [1.182, 1.756, 23.242], [2.938, 0.468, 23.606], [7.256, 5.463, 15.158], [6.416, 2.588, 16.32], [9.912, 1.829, 19.764], [6.17, 3.147, 18.16], [6.434, 4.34, 22.144], [8.18, 3.216, 21.85], [1.181, 7.006, 23.241], [9.967, 4.604, 20.001], [4.692, 4.657, 17.935], [8.181, 5.743, 21.661], [1.224, 6.002, 19.675], [8.125, 2.357, 18.213], [2.826, 7.116, 19.441], [1.179, 0.497, 21.661], [2.518, 6.707, 16.105], [6.44, 9.592, 22.139], [6.469, 8.552, 18.384], [4.995, 7.334, 17.891], [8.095, 7.441, 17.683], [0.618, 3.53, 15.087], [1.812, 9.347, 12.278], [7.121, 0.887, 11.736], [3.017, 8.66, 17.532], [3.966, 8.159, 13.008], [1.499, 2.352, 18.509], [8.223, 1.049, 15.702], [6.638, 3.64, 14.714], [8.721, 4.945, 17.745], [1.361, 4.559, 11.438], [8.381, 4.871, 12.53], [8.184, 10.003, 17.973], [1.778, 7.288, 13.855], [5.456, 6.306, 13.306]]}, "structure_after_r2SCAN": {"cell_angstrom": [10.5, 10.5, 29.0], "elements": "O O Si O O O O Si O O O Si O O O Si O Si Si O O O O O O O Si O Si Si O O O Si O O Si O Si O Si O O O O Si O O Si O Si O O O O Si O O Si O O Si Si O O Si Si O Si Si O O O O Hf O O O O O O O O O Hf Hf O Hf Hf O O Hf O Hf O O O Hf O Hf Hf O O O O O O Hf Hf O O O Hf Hf O O Hf O Hf O O Hf O O O Hf O O O O Hf Hf O Hf O O O Hf O O O O Hf Hf O O Mg O Sr Sr O O Sr Mg O Sr O O Sr Sr", "tags": "1000100110000110010010110010011010101111100110011111001110000100111100112212111222122212111221121121212122212211121212112222122111122211211121211111111111111111", "positions_angstrom": [[6.441, 9.098, 10.03], [10.329, 9.98, 5.548], [3.38, 1.358, 6.251], [6.757, 5.049, 8.445], [0.736, 9.268, 10.004], [6.169, 8.656, 5.748], [4.841, 9.188, 7.93], [3.497, 9.28, 12.027], [2.877, 3.517, 15.63], [3.032, 5.545, 5.323], [8.821, 7.913, 5.624], [7.364, 7.682, 6.291], [7.902, 3.769, 6.476], [8.278, 7.21, 10.273], [5.562, 2.328, 12.074], [0.332, 0.782, 6.366], [10.494, 8.426, 7.656], [4.174, 2.055, 9.264], [10.331, 9.633, 8.745], [9.469, 2.91, 8.472], [8.278, 2.349, 13.584], [4.723, 3.605, 9.072], [5.166, 4.133, 14.334], [5.232, 0.807, 9.568], [10.488, 4.592, 6.768], [1.016, 7.548, 5.357], [8.802, 3.382, 9.842], [3.54, 8.05, 5.985], [9.413, 3.357, 6.911], [1.566, 5.86, 16.393], [9.31, 2.519, 11.147], [0.295, 0.471, 7.97], [3.28, 2.098, 10.651], [10.304, 8.426, 6.026], [0.513, 5.256, 15.308], [1.853, 0.997, 5.931], [0.668, 8.483, 11.41], [7.768, 7.063, 12.576], [8.647, 8.296, 13.266], [0.982, 6.931, 11.547], [4.075, 1.818, 12.119], [9.912, 2.078, 6.044], [6.963, 6.157, 5.988], [7.195, 2.966, 9.852], [0.994, 4.623, 9.226], [3.625, 4.202, 6.089], [1.872, 6.428, 7.488], [3.86, 9.152, 10.424], [7.763, 8.383, 9.358], [4.06, 0.23, 12.478], [6.157, 4.223, 9.681], [9.791, 8.848, 12.213], [3.558, 1.579, 7.858], [3.666, 2.724, 5.399], [0.206, 3.474, 13.107], [5.032, 9.678, 9.443], [7.802, 9.595, 13.686], [4.324, 0.111, 5.784], [2.386, 6.914, 6.005], [5.187, 4.408, 6.456], [7.48, 7.823, 7.891], [8.009, 5.866, 11.265], [4.714, 9.126, 6.329], [2.556, 3.998, 7.312], [6.364, 5.306, 10.94], [9.196, 3.293, 12.635], [3.627, 3.882, 14.165], [3.161, 2.565, 13.26], [6.7, 4.818, 6.834], [1.29, 4.928, 7.724], [8.912, 4.941, 10.172], [8.783, 9.674, 9.276], [6.865, 5.508, 23.38], [1.615, 8.262, 21.619], [3.355, 3.404, 17.688], [1.607, 5.535, 21.428], [1.261, 9.728, 17.69], [9.427, 7.63, 14.578], [6.891, 9.595, 19.806], [5.119, 8.264, 21.608], [5.118, 0.289, 21.422], [6.866, 0.258, 23.375], [6.963, 6.93, 19.619], [3.363, 5.51, 23.374], [10.368, 9.382, 21.917], [8.613, 1.545, 23.012], [3.282, 4.355, 19.667], [8.614, 6.794, 23.01], [1.492, 0.419, 19.281], [0.746, 7.114, 17.028], [4.671, 1.953, 18.146], [5.115, 1.547, 23.006], [5.114, 3.013, 21.617], [5.182, 0.34, 19.265], [6.99, 4.398, 19.598], [10.365, 7.947, 23.444], [10.51, 2.356, 16.174], [8.559, 0.63, 19.352], [6.863, 7.95, 23.431], [5.132, 5.866, 19.188], [5.115, 6.799, 23.001], [5.511, 9.774, 17.64], [6.863, 2.7, 23.441], [6.756, 1.6, 19.543], [1.611, 3.01, 21.616], [10.362, 5.505, 23.38], [8.621, 8.259, 21.619], [9.091, 6.057, 15.835], [10.36, 4.129, 21.91], [10.362, 2.698, 23.437], [3.338, 10.019, 19.674], [10.378, 6.98, 19.482], [8.655, 5.708, 19.28], [3.362, 4.13, 21.91], [10.306, 9.621, 19.814], [3.368, 7.949, 23.431], [10.221, 8.508, 18.108], [10.368, 0.257, 23.388], [10.358, 3.029, 17.993], [2.978, 5.124, 13.376], [3.362, 2.699, 23.436], [3.368, 9.382, 21.906], [8.62, 0.284, 21.432], [5.116, 5.534, 21.424], [1.61, 4.754, 17.641], [1.613, 1.546, 23.008], [3.369, 0.258, 23.373], [7.564, 5.301, 15.133], [6.761, 2.417, 16.135], [10.337, 1.606, 19.536], [6.58, 2.953, 17.968], [6.865, 4.131, 21.911], [8.611, 3.006, 21.617], [1.612, 6.796, 23.008], [10.394, 4.399, 19.785], [5.112, 4.464, 17.731], [8.612, 5.534, 21.428], [1.616, 5.831, 19.45], [8.538, 2.148, 17.996], [3.249, 6.906, 19.214], [1.61, 0.287, 21.428], [2.937, 6.465, 15.912], [6.872, 9.382, 21.906], [6.888, 8.349, 18.156], [5.422, 7.127, 17.655], [8.533, 7.224, 17.508], [0.966, 3.3, 14.83], [1.866, 9.28, 12.256], [7.297, 0.761, 11.682], [3.435, 8.451, 17.27], [4.042, 8.108, 12.957], [1.924, 2.125, 18.292], [8.525, 0.853, 15.526], [6.922, 3.509, 14.538], [9.14, 4.728, 17.556], [1.64, 4.495, 11.325], [8.386, 4.71, 12.505], [8.607, 9.789, 17.75], [1.859, 7.173, 13.758], [5.556, 6.311, 13.4]]}, "run_times": ["melt and quench of 2 cells with the learned potential PET-MAD, 64 runs (160 atoms): 2,063 to 6,401 s each on 4 vCPUs (AMD EPYC, Intel Xeon).", "r²SCAN relaxation, 127 runs (160 atoms): 87 to 799 s each on 16 vCPUs (AMD EPYC, Intel Xeon).", "HSE06 single point, 4 runs (160 atoms): 402 to 529 s each on 16 vCPUs (AMD EPYC)."]}